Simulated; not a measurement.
{"formula": "Li2PbSiSe2S2", "space_group": "C2", "property": "refractive index and optical absorption", "method": {"name": "r²SCAN by independent particles, moved to HSE06's gap, without excitons, local fields, phonons or spin–orbit coupling", "program": "dft", "known_error": "In our tests on 54 crystals with direct gaps over 1.2 eV, it missed the refractive index measured below the gap by 3% on average, while Abbe numbers were about a quarter too high, and absorption near the edge was often only half the measured."}, "notes": ["If p, d or f levels of Pb form a band edge, spin–orbit coupling mixes them, which can brighten a weak or forbidden transition, though not one that parity forbids, and can shrink the spread between polarisations.", "The onsets share the error of HSE06's gap. In our tests on 56 compounds of Tl, Pb or Bi, HSE06 without spin–orbit coupling missed the measured gap by 0.5 eV on average, and was usually too wide.", "Coordinates of k are in the reciprocal axes of the conventional cell.", "The remaining notes are on the crystal's structure and ground state.", "The gap in r²SCAN is typically 20 to 30% too narrow, by our tests.", "With spin–orbit coupling a gap in r²SCAN is usually too narrow, so it needn't be nearer the real one than the gap without."], "caution": "Some of these results are doubtful; see the notes after them.", "values": {"refractive_index_at_long_wavelengths": 2.59, "electronic_permittivity": 6.72, "refractive_index_at_589_nm": 2.85, "refractive_index_at_589_nm_by_polarisation": {"nearly perpendicular to the ab plane": 2.76, "along b": 2.84, "at 6° from a": 2.95}, "birefringence_at_long_wavelengths": 0.101, "birefringence_at_589_nm": 0.185, "abbe_number": null, "onset_of_direct_absorption_at_1_per_μm_eV": 2.78, "onset_above_band_gap_eV": 0.2, "onset_of_direct_absorption_at_10_per_μm_eV": 2.97, "direct_absorption_at_589_nm_per_μm": 0, "efficiency_of_an_ideal_solar_cell_0.5_μm_thick_by_direct_absorption_percent": 7.1}, "structure": {"cell": {"a": 10.319, "b": 6.629, "c": 6.603, "beta": 128.38}, "sites": [["Li", "4c", 0.2506, 0, 0.2668], ["Pb", "2a", 0, 0.474, 0], ["Si", "2b", 0, 0.0209, 0.5], ["Se", "4c", 0.16, 0.8164, 0.8514], ["S", "4c", 0.1504, 0.2028, 0.4545]], "relaxed_in": "r²SCAN", "starting_structure": "a calculated one from the Open Quantum Materials Database"}, "ground_state": {"method": "r²SCAN", "program": "dft", "energy_above_hull_meV_per_atom": 21, "magnetic_order": "none"}, "notes_on_the_results": {"notes": ["Every transition is moved up by 0.39 eV, which makes the least direct gap 2.72 eV, as in HSE06. The band gap in HSE06 is 2.58 eV, and without phonons nothing is absorbed between the two.", "The transition across r²SCAN's least direct gap, at a point near k = (0.54, 0, −0.7), is weak: its Kane energy 2|p|²/m is 0.66 eV, as a mean over polarisations. The first transition at that point whose mean Kane energy is 1 eV or more lies 0.61 eV higher.", "Some polarisation reaches 1 per μm at 2.75 eV, and at 2.84 eV all of them do, a spread of 0.09 eV. The first polarisation lies along b and the last at 57° from c, 90° apart.", "Up to 10 eV, the mean ε₂, smoothed by 0.1 eV, has peaks of 9.4 at 3.9 eV and 7.9 at 7.4 eV.", "The mean index rises by 0.2847 from 656 to 486 nm, for an Abbe number of 6.5, which doesn't count, since the crystal absorbs at or near those wavelengths.", "Sunlight (AM1.5G) offers 5.3 mA/cm² above the band gap of 2.58 eV, of which a film 500 nm thick on a mirror, with no reflection at its front, absorbs 3.4 by direct transitions. With only the radiative loss of a perfect absorber with that gap, a film's efficiency would be 7.1%.", "Spin–orbit coupling, which is left out, narrows the least direct gap by 0.79 eV, and may move the onsets by as much. The absorption at 589 nm could then be much stronger. A solar cell's efficiency could be far from this one."]}, "run_times": {"this_property": ["HSE06 single point with band energies (8 atoms, 60 k-points, bands at 8 k-points): 27 s on 16 vCPUs (Intel Xeon).", "r²SCAN single point with independent-particle optics (8 atoms, 105 k-points, 68 bands, k·p interpolation between the k-points): 45 s on 4 vCPUs (Intel Xeon).", "r²SCAN single point with independent-particle optics (8 atoms, 105 k-points, 1 k-point for the optics, 14 empty bands): 22 s on 4 vCPUs (Intel Xeon).", "Together these used 12 vCPU-minutes."]}}